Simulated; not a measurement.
{"material": "amorphous Si₇₅P₁₄Al₁₁ oxide", "family": "silicate glasses and oxynitrides", "design": {"base": "Si", "second": "P", "second_percent": 14, "third": "Al", "third_percent": 11, "fourth": null, "fourth_percent": 0, "nitrogen": 0}, "nominal_atomic_percent": {"Al": 3.65, "O": 66.83, "P": 4.64, "Si": 24.88}, "method": "One cell of this glass, which learned potentials quenched from the melt and DFT then relaxed. One cell's values scatter about the glass's. Springs kept the hot anions from pairing. So fast a quench leaves more disorder than a real glass has, and the composition may really crystallise or unmix. VASP then calculated the cells in r²SCAN+rVV10 at one k-point, without spin. A cell counts as relaxed if no force is over 0.15 eV/Å. A learned potential proposes how the ions follow a strain or a field, and directions in which it slides are pinned. That can leave one cell's modulus a fifth too high. The moduli are Voigt's averages, an upper bound. Neighbours are counted within 1.32 times the cation's usual distance to its three nearest anions, and their means are over the cations. The mean bond length averages each kind of bond's median. The formation energy is from the elements' crystals and molecules, whose runs had their own cutoff and k-meshes, with no correction. The electrons' responses are plain r²SCAN's. The spectrum is of independent electrons on a finer mesh, with the empty bands raised by HSE06's shift. Tauc's line is fitted where α is 30,000 to 200,000 per cm, and no gap is given where it ends well below the cells' lowest transitions. The index is at 633 nm, from ε∞ in a finite field, with that spectrum's dispersion.", "check_against_measurements": {"summary": "Against measurements on dense films and bulk glasses of oxides and oxynitrides, this method's mean error, and its root-mean-square error in a change, were: density 1% low and 5% (45 cases); Young's modulus 18% low and 21% (29 cases); index 1% high and 3% (34 cases); dielectric constant κ 3% low and 37% (76 cases); Tauc gap 13% low and 23% (31 cases, and 1 with no value). Over amorphous materials of all sorts, they were 1% high and 2% for 50 bond lengths, and 1% high and 13% for 53 coordination numbers. No formation energy or thermal conductivity was compared.", "properties": {"density": {"bar": "met", "least_change_taken_as_resolved": "12%"}, "Young's modulus": {"bar": "missed, with an error in a change of 21% (23% among films), against a bar of 11% and 64% for predicting no change", "least_change_taken_as_resolved": "26%"}, "refractive index": {"bar": "missed, with an error in a change of 4.1% among films, against a bar of 3.5% and 19% for predicting no change", "least_change_taken_as_resolved": "7%"}, "dielectric constant κ": {"bar": "missed, with an error in a change of 37% (45% among films), against a bar of 15% and 90% for predicting no change", "least_change_taken_as_resolved": "45%"}, "Tauc gap": {"bar": "missed, with an error in a change of 23%, against a bar of 9% and 39% for predicting no change", "least_change_taken_as_resolved": "26%"}, "mean bond length": {"bar": "missed, with an error in a change of 2.7% among films, against a bar of 2% and 22% for predicting no change", "least_change_taken_as_resolved": "4%"}, "mean coordination number": {"bar": "missed, with an error in a change of 13% (15% among films), against a bar of 10% and 69% for predicting no change", "least_change_taken_as_resolved": "17%"}}}, "atoms_in_the_cell": {"Al": 4, "O": 66, "P": 4, "Si": 25}, "density_g_per_cm3": 2.347, "youngs_modulus_gpa": 68.117, "mean_coordination": 4.0, "mean_bond_length_angstrom": 1.626, "formation_energy_ev_per_atom": -2.902, "static_dielectric_constant": 4.151, "refractive_index": 1.49, "tauc_gap_ev": 7.569, "bulk_modulus_gpa": 40.173, "shear_modulus_gpa": 27.976, "electronic_dielectric_constant": 2.197, "hse06_gap_between_levels_at_gamma_ev": 6.704, "failures": [], "structure_from_the_learned_potential": {"cubic_cell_side_angstrom": 11.189, "positions_angstrom": {"Al": [[1.113, 8.612, 6.448], [5.72, 10.931, 1.751], [1.216, 4.827, 8.649], [4.119, 2.914, 1.218]], "O": [[2.264, 8.272, 0.809], [4.699, 5.986, 7.267], [3.247, 3.522, 5.296], [0.483, 1.318, 10.779], [10.082, 3.039, 3.955], [1.984, 8.812, 4.992], [1.517, 8.19, 9.638], [5.872, 2.966, 4.304], [5.328, 5.92, 9.695], [0.902, 4.622, 4.504], [9.545, 5.516, 4.319], [3.649, 7.589, 2.766], [0.016, 10.04, 6.382], [2.431, 9.07, 7.517], [9.678, 8.065, 8.823], [9.42, 8.732, 2.414], [3.986, 7.948, 9.098], [10.933, 4.757, 2.175], [1.26, 3.477, 9.836], [3.32, 0.687, 7.484], [2.805, 1.474, 9.827], [8.273, 3.56, 8.942], [8.062, 1.495, 4.358], [0.642, 6.128, 0.151], [7.601, 7.18, 5.101], [9.733, 4.193, 11.112], [5.484, 6.717, 0.998], [10.146, 7.947, 4.834], [10.925, 8.567, 0.286], [6.249, 8.026, 3.127], [1.063, 0.216, 8.555], [10.842, 5.603, 8.889], [8.456, 8.797, 11.056], [2.389, 2.58, 0.748], [7.726, 9.905, 8.866], [7.164, 0.036, 0.814], [2.651, 10.021, 2.915], [6.106, 0.787, 9.704], [10.071, 10.548, 9.776], [1.584, 0.217, 4.93], [5.956, 0.949, 5.811], [6.574, 9.622, 5.285], [5.637, 10.454, 7.598], [4.063, 10.43, 5.255], [2.685, 5.69, 9.031], [7.3, 5.097, 11.014], [9.046, 2.893, 6.469], [0.427, 7.266, 7.147], [10.149, 1.778, 8.638], [7.774, 1.093, 7.821], [3.049, 10.249, 9.549], [4.874, 4.157, 0.328], [9.246, 6.366, 6.849], [2.7, 6.069, 5.653], [1.368, 4.164, 7.062], [10.445, 1.001, 5.474], [7.587, 2.516, 0.002], [4.945, 7.706, 5.415], [4.999, 9.406, 1.374], [0.786, 8.065, 2.851], [4.978, 5.286, 4.605], [9.388, 6.549, 0.995], [10.806, 10.288, 3.9], [3.865, 3.479, 2.795], [5.837, 0.442, 3.3], [5.124, 1.445, 0.855]], "P": [[0.116, 10.977, 5.199], [2.607, 0.388, 8.7], [1.701, 2.301, 10.64], [2.753, 8.814, 8.952]], "Si": [[10.475, 5.372, 0.761], [6.791, 11.165, 8.488], [9.001, 9.304, 9.606], [2.335, 8.477, 2.425], [9.331, 2.162, 5.051], [10.619, 8.694, 3.491], [2.679, 10.178, 4.54], [6.565, 1.269, 11.188], [10.691, 4.519, 3.75], [5.492, 10.62, 5.991], [4.311, 6.257, 5.713], [10.928, 0.646, 9.438], [4.125, 6.272, 8.738], [5.089, 7.923, 2.003], [5.717, 5.459, 11.182], [1.035, 7.694, 11.148], [8.766, 2.356, 7.978], [8.228, 3.869, 10.552], [10.33, 6.81, 7.975], [2.028, 4.555, 5.671], [4.469, 3.779, 4.226], [6.431, 1.466, 4.366], [9.479, 8.148, 0.91], [9.121, 6.73, 5.289], [6.355, 8.12, 4.726]]}}, "structure_relaxed_by_dft": {"cubic_cell_side_angstrom": 11.208, "positions_angstrom": {"Al": [[1.116, 8.609, 6.454], [5.728, 10.963, 1.751], [1.211, 4.842, 8.673], [4.126, 2.917, 1.216]], "O": [[2.274, 8.282, 0.818], [4.685, 6.019, 7.278], [3.229, 3.546, 5.3], [0.501, 1.318, 10.784], [10.117, 3.044, 3.983], [1.991, 8.827, 5.002], [1.529, 8.213, 9.664], [5.863, 2.976, 4.326], [5.32, 5.923, 9.717], [0.891, 4.668, 4.52], [9.545, 5.526, 4.318], [3.661, 7.6, 2.776], [0.024, 10.043, 6.393], [2.431, 9.062, 7.526], [9.693, 8.076, 8.834], [9.444, 8.742, 2.418], [3.987, 7.965, 9.119], [10.946, 4.765, 2.185], [1.274, 3.485, 9.852], [3.317, 0.668, 7.474], [2.804, 1.48, 9.808], [8.306, 3.559, 8.964], [8.072, 1.514, 4.376], [0.649, 6.133, 0.156], [7.619, 7.206, 5.115], [9.749, 4.198, 11.139], [5.493, 6.732, 0.999], [10.173, 7.951, 4.846], [10.951, 8.576, 0.283], [6.261, 8.027, 3.135], [1.069, 0.203, 8.567], [10.855, 5.613, 8.916], [8.477, 8.806, 11.073], [2.41, 2.57, 0.721], [7.74, 9.924, 8.883], [7.168, 0.033, 0.805], [2.654, 10.039, 2.922], [6.115, 0.79, 9.716], [10.094, 10.554, 9.796], [1.578, 0.211, 4.946], [5.966, 0.954, 5.815], [6.583, 9.644, 5.287], [5.649, 10.474, 7.605], [4.074, 10.449, 5.256], [2.676, 5.714, 9.052], [7.312, 5.105, 11.024], [9.073, 2.893, 6.486], [0.431, 7.273, 7.172], [10.169, 1.766, 8.653], [7.791, 1.093, 7.835], [3.053, 10.266, 9.543], [4.891, 4.167, 0.342], [9.27, 6.371, 6.857], [2.695, 6.098, 5.663], [1.364, 4.192, 7.08], [10.454, 0.983, 5.481], [7.599, 2.519, 11.207], [4.953, 7.724, 5.415], [5.012, 9.428, 1.391], [0.792, 8.084, 2.861], [4.966, 5.298, 4.615], [9.412, 6.561, 0.996], [10.825, 10.298, 3.917], [3.869, 3.472, 2.799], [5.858, 0.459, 3.298], [5.133, 1.449, 0.857]], "P": [[0.114, 10.984, 5.215], [2.61, 0.383, 8.694], [1.713, 2.302, 10.637], [2.754, 8.826, 8.96]], "Si": [[10.497, 5.38, 0.767], [6.805, 11.184, 8.5], [9.015, 9.315, 9.62], [2.344, 8.49, 2.435], [9.355, 2.162, 5.068], [10.638, 8.705, 3.501], [2.684, 10.198, 4.55], [6.575, 1.272, 11.199], [10.702, 4.533, 3.76], [5.499, 10.643, 5.998], [4.308, 6.282, 5.72], [10.951, 0.634, 9.452], [4.122, 6.288, 8.758], [5.102, 7.938, 2.008], [5.73, 5.471, 11.203], [1.046, 7.702, 11.17], [8.788, 2.354, 7.995], [8.246, 3.874, 10.573], [10.346, 6.818, 7.994], [2.016, 4.584, 5.684], [4.46, 3.787, 4.235], [6.441, 1.48, 4.373], [9.503, 8.163, 0.91], [9.138, 6.74, 5.299], [6.37, 8.138, 4.733]]}}, "run_times": ["melt and quench on the learned potential PET-MAD-S 1.6 (with VASP's single points, to correct its pressure), 6 runs (96 to 100 atoms): 5,030 to 7,304 s each on 4 vCPUs (AMD EPYC).", "r²SCAN+rVV10 relaxation in VASP, 6 runs (96 to 100 atoms): 209 to 1,315 s each on 16 vCPUs (AMD EPYC, Intel Xeon).", "r²SCAN response to a field in VASP, 4 runs (97 to 100 atoms): 619 to 1,180 s each on 16 vCPUs (Intel Xeon).", "r²SCAN+rVV10 force constants in VASP, 4 runs (97 to 100 atoms): 394 to 882 s each on 16 vCPUs (AMD EPYC, Intel Xeon).", "r²SCAN+rVV10 elastic constants in VASP, 6 runs (96 to 100 atoms): 964 to 3,169 s each on 16 vCPUs (AMD EPYC).", "HSE06 levels in VASP, 4 runs (97 to 100 atoms): 166 to 220 s each on 16 vCPUs (AMD EPYC, Intel Xeon).", "r²SCAN optical spectrum in VASP, 4 runs (97 to 100 atoms): 355 to 801 s each on 16 vCPUs (AMD EPYC, Intel Xeon).", "r²SCAN response to a field in VASP (again, by damped steps, as the Born charges had missed their sum rule) (97 atoms): 1,945 s on 16 vCPUs (AMD EPYC)."]}